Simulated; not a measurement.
{"material": "amorphous Al₀.₇Ba₀.₃O₁.₃₅ on 4H-SiC", "family": "amorphous insulators on GaN and silicon carbide", "design": {"channel": "4H-SiC", "host": "Al", "guest": "Ba", "share": 0.3, "nitrogen": 0}, "what": "one periodic stack of amorphous Al₀.₇Ba₀.₃O₁.₃₅ and 4H-SiC(0001), with two interfaces", "formula": "Al30Ba13C120H24O70Si120", "method": "Quenched from the melt with the learned potential PET-MAD, and partly relaxed in r²SCAN with the channel's inner planes held. The barriers use this stack's line-up, HSE06 edges for the channel, and dielectric-dependent PBE0 edges for the vibrating glass. The channel is two mirrored halves, whose backs are capped with hydrogen and face each other across a gap.", "check_against_measurements": {"summary": "Barriers for holes were compared with 18 photoemission values from three groups, mostly of simple oxides on GaN. A change of insulator within one group's values was 0.63 eV off, against 1.03 eV for predicting no change, but among the metal oxides alone it was hardly better than predicting no change. Barriers for electrons failed the same check (1.6 eV off, no better than no change), and oxynitrides, the interface's own dipole and the other properties are unchecked.", "properties": {"barrier for holes": {"bar": "missed, with an error in a change of 0.63 eV, where 0.5 was allowed and predicting no change gives 1.03", "least_change_taken_as_resolved": "0.65 eV"}}, "failed": {"barrier for electrons": "an error in a change of 1.63 eV, against a bar of 0.50 and 1.60 for predicting no change"}}, "known_limit": "Against 12 measured cases on GaN and SiC, ten of this method's conduction edges were within about 0.8 eV, as often high as low. MgO's was about 3 eV too low, and that of an oxide of Al and Ti 1.5 eV too high. So a change in the barrier for electrons between insulators was no better than predicting none.", "caveats": ["By our own rule, a cell is partly crystallised if its cations' strongest Bragg peak is over half a perfect crystal's. Glassy ones have 0.15 to 0.4 of it, and some lie between.", "The hybrid's gaps of these glasses can miss those of real films by about 2 eV either way. Silica's is 9.9 eV against a measured 8.9 (Afanas'ev and Stesmans, 2000), and MgO's barriers on GaN are 2.3 eV for holes and 0.1 for electrons, against a measured 1.2 and 2.8 (Supardan and colleagues, 2019)."], "against_photoemission": "This very pair wasn't compared. In the check's Al₂O₃ on 4H-SiC, the insulator's conduction edge over the channel's valence edge is 0.82 eV below one group's measured value, and the barrier for holes is 0.71 eV above one group's measured value. This design may miss by another amount.", "quench_ps": 13.8, "partly_crystallised": false, "strongest_bragg_peak_of_the_cations": 0.312, "barriers_ev": {"electrons": 1.46, "holes": 2.042}, "r2scan_gap_at_one_k_point_ev": 2.044, "largest_force_left_ev_angstrom": 0.078, "structure_from_learned_potential": {"lattice_angstrom": [[9.228, 5.328, 0.0], [-9.228, 5.328, 0.0], [0.0, 0.0, 47.27]], "sites_fractional": [["Si", 0.0029, 0.5003, 0.5805], ["Si", 0.1641, 0.8286, 0.5801], ["Si", 0.0053, 0.0005, 0.5806], ["Si", 0.1736, 0.3365, 0.5801], ["Si", 0.332, 0.6682, 0.5789], ["Si", 0.3356, 0.1698, 0.58], ["Si", 0.499, 0.503, 0.5782], ["Si", 0.677, 0.838, 0.5807], ["Si", 0.5022, 0.003, 0.5728], ["Si", 0.6675, 0.3436, 0.5829], ["Si", 0.8342, 0.6671, 0.5794], ["Si", 0.8353, 0.1676, 0.5825], ["C", 0.1668, 0.6665, 0.5654], ["C", 0.3326, 0.9994, 0.5672], ["C", 0.1689, 0.1672, 0.5665], ["C", 0.3347, 0.5043, 0.5655], ["C", 0.5054, 0.8358, 0.5675], ["C", 0.5017, 0.3357, 0.5664], ["C", 0.6682, 0.669, 0.5661], ["C", 0.8386, 0.0037, 0.5672], ["C", 0.6684, 0.173, 0.5685], ["C", 0.8353, 0.5005, 0.5673], ["C", 0.0013, 0.8333, 0.5664], ["C", 0.0023, 0.3332, 0.5677], ["Si", 0.1657, 0.6658, 0.5262], ["Si", 0.3324, 0.9998, 0.5261], ["Si", 0.1665, 0.1668, 0.5267], ["Si", 0.3329, 0.5003, 0.5261], ["Si", 0.5012, 0.8332, 0.5261], ["Si", 0.5006, 0.334, 0.5267], ["Si", 0.6672, 0.6673, 0.5264], ["Si", 0.835, 0.001, 0.5271], ["Si", 0.6678, 0.169, 0.5267], ["Si", 0.8335, 0.5, 0.527], ["Si", 0.9997, 0.8329, 0.5266], ["Si", 0.0006, 0.333, 0.5273], ["C", 0.1667, 0.5, 0.5133], ["C", 0.3333, 0.8333, 0.5133], ["C", 0.1667, 1.0, 0.5133], ["C", 0.3333, 0.3333, 0.5133], ["C", 0.5, 0.6667, 0.5133], ["C", 0.5, 0.1667, 0.5133], ["C", 0.6667, 0.5, 0.5133], ["C", 0.8333, 0.8333, 0.5133], ["C", 0.6667, 1.0, 0.5133], ["C", 0.8333, 0.3333, 0.5133], ["C", 0.0, 0.6667, 0.5133], ["C", 0.0, 0.1667, 0.5133], ["Si", 0.1667, 0.5, 0.4732], ["Si", 0.3333, 0.8333, 0.4732], ["Si", 0.1667, 1.0, 0.4732], ["Si", 0.3333, 0.3333, 0.4732], ["Si", 0.5, 0.6667, 0.4732], ["Si", 0.5, 0.1667, 0.4732], ["Si", 0.6667, 0.5, 0.4732], ["Si", 0.8333, 0.8333, 0.4732], ["Si", 0.6667, 1.0, 0.4732], ["Si", 0.8333, 0.3333, 0.4732], ["Si", 0.0, 0.6667, 0.4732], ["Si", 0.0, 0.1667, 0.4732], ["C", 0.1667, 0.6667, 0.4599], ["C", 0.3333, 0.0, 0.4599], ["C", 0.1667, 0.1667, 0.4599], ["C", 0.3333, 0.5, 0.4599], ["C", 0.5, 0.8333, 0.4599], ["C", 0.5, 0.3333, 0.4599], ["C", 0.6667, 0.6667, 0.4599], ["C", 0.8333, 0.0, 0.4599], ["C", 0.6667, 0.1667, 0.4599], ["C", 0.8333, 0.5, 0.4599], ["C", 0.0, 0.8333, 0.4599], ["C", 0.0, 0.3333, 0.4599], ["Si", 0.1667, 0.6667, 0.4199], ["Si", 0.3333, 0.0, 0.4199], ["Si", 0.1667, 0.1667, 0.4199], ["Si", 0.3333, 0.5, 0.4199], ["Si", 0.5, 0.8333, 0.4199], ["Si", 0.5, 0.3333, 0.4199], ["Si", 0.6667, 0.6667, 0.4199], ["Si", 0.8333, 0.0, 0.4199], ["Si", 0.6667, 0.1667, 0.4199], ["Si", 0.8333, 0.5, 0.4199], ["Si", 0.0, 0.8333, 0.4199], ["Si", 0.0, 0.3333, 0.4199], ["C", 1.0, 0.5, 0.4067], ["C", 0.1667, 0.8333, 0.4067], ["C", 0.0, 0.0, 0.4067], ["C", 0.1667, 0.3333, 0.4067], ["C", 0.3333, 0.6667, 0.4067], ["C", 0.3333, 0.1667, 0.4067], ["C", 0.5, 0.5, 0.4067], ["C", 0.6667, 0.8333, 0.4067], ["C", 0.5, 1.0, 0.4067], ["C", 0.6667, 0.3333, 0.4067], ["C", 0.8333, 0.6667, 0.4067], ["C", 0.8333, 0.1667, 0.4067], ["Si", 1.0, 0.5, 0.3667], ["Si", 0.1667, 0.8333, 0.3667], ["Si", 0.0, 0.0, 0.3667], ["Si", 0.1667, 0.3333, 0.3667], ["Si", 0.3333, 0.6667, 0.3667], ["Si", 0.3333, 0.1667, 0.3667], ["Si", 0.5, 0.5, 0.3667], ["Si", 0.6667, 0.8333, 0.3667], ["Si", 0.5, 1.0, 0.3667], ["Si", 0.6667, 0.3333, 0.3667], ["Si", 0.8333, 0.6667, 0.3667], ["Si", 0.8333, 0.1667, 0.3667], ["C", 0.1667, 0.6667, 0.3533], ["C", 0.3333, 0.0, 0.3533], ["C", 0.1667, 0.1667, 0.3533], ["C", 0.3333, 0.5, 0.3533], ["C", 0.5, 0.8333, 0.3533], ["C", 0.5, 0.3333, 0.3533], ["C", 0.6667, 0.6667, 0.3533], ["C", 0.8333, 0.0, 0.3533], ["C", 0.6667, 0.1667, 0.3533], ["C", 0.8333, 0.5, 0.3533], ["C", 0.0, 0.8333, 0.3533], ["C", 0.0, 0.3333, 0.3533], ["H", 0.1667, 0.6667, 0.3307], ["H", 0.3333, 0.0, 0.3307], ["H", 0.1667, 0.1667, 0.3307], ["H", 0.3333, 0.5, 0.3307], ["H", 0.5, 0.8333, 0.3307], ["H", 0.5, 0.3333, 0.3307], ["H", 0.6667, 0.6667, 0.3307], ["H", 0.8333, 0.0, 0.3307], ["H", 0.6667, 0.1667, 0.3307], ["H", 0.8333, 0.5, 0.3307], ["H", 0.0, 0.8333, 0.3307], ["H", 0.0, 0.3333, 0.3307], ["Si", 0.9954, 0.5015, 0.9983], ["Si", 0.1685, 0.839, 0.9999], ["Si", 0.9973, 0.0016, 0.0076], ["Si", 0.1691, 0.3421, 0.9981], ["Si", 0.333, 0.6719, 0.0001], ["Si", 0.331, 0.1681, 0.0011], ["Si", 0.499, 0.504, 0.9992], ["Si", 0.6642, 0.8328, 0.9972], ["Si", 0.4995, 0.0048, 0.9994], ["Si", 0.6624, 0.3335, 0.0007], ["Si", 0.8345, 0.6682, 0.9985], ["Si", 0.8331, 0.1717, 0.9994], ["C", 0.1622, 0.6679, 0.0124], ["C", 0.3324, 0.0024, 0.014], ["C", 0.1645, 0.1713, 0.0127], ["C", 0.3333, 0.5033, 0.0136], ["C", 0.5009, 0.838, 0.0125], ["C", 0.4983, 0.3362, 0.0133], ["C", 0.6682, 0.6684, 0.0122], ["C", 0.8308, 0.0029, 0.0125], ["C", 0.667, 0.1694, 0.0137], ["C", 0.831, 0.5007, 0.0128], ["C", 0.999, 0.8351, 0.0136], ["C", 0.0011, 0.338, 0.012], ["Si", 0.1657, 0.6663, 0.0528], ["Si", 0.3337, 1.0, 0.0534], ["Si", 0.167, 0.1684, 0.0538], ["Si", 0.3334, 0.5009, 0.0531], ["Si", 0.5002, 0.8339, 0.0526], ["Si", 0.5004, 0.3342, 0.0533], ["Si", 0.6665, 0.6665, 0.0525], ["Si", 0.8317, 0.0002, 0.0536], ["Si", 0.6667, 0.1672, 0.0533], ["Si", 0.8327, 0.4998, 0.053], ["Si", 0.9996, 0.8328, 0.054], ["Si", 0.0006, 0.3353, 0.0526], ["C", 0.1667, 0.5, 0.0665], ["C", 0.3333, 0.8333, 0.0665], ["C", 0.1667, 1.0, 0.0665], ["C", 0.3333, 0.3333, 0.0665], ["C", 0.5, 0.6667, 0.0665], ["C", 0.5, 0.1667, 0.0665], ["C", 0.6667, 0.5, 0.0665], ["C", 0.8333, 0.8333, 0.0665], ["C", 0.6667, 1.0, 0.0665], ["C", 0.8333, 0.3333, 0.0665], ["C", 0.0, 0.6667, 0.0665], ["C", 0.0, 0.1667, 0.0665], ["Si", 0.1667, 0.5, 0.1065], ["Si", 0.3333, 0.8333, 0.1065], ["Si", 0.1667, 1.0, 0.1065], ["Si", 0.3333, 0.3333, 0.1065], ["Si", 0.5, 0.6667, 0.1065], ["Si", 0.5, 0.1667, 0.1065], ["Si", 0.6667, 0.5, 0.1065], ["Si", 0.8333, 0.8333, 0.1065], ["Si", 0.6667, 1.0, 0.1065], ["Si", 0.8333, 0.3333, 0.1065], ["Si", 0.0, 0.6667, 0.1065], ["Si", 0.0, 0.1667, 0.1065], ["C", 0.1667, 0.6667, 0.1199], ["C", 0.3333, 0.0, 0.1199], ["C", 0.1667, 0.1667, 0.1199], ["C", 0.3333, 0.5, 0.1199], ["C", 0.5, 0.8333, 0.1199], ["C", 0.5, 0.3333, 0.1199], ["C", 0.6667, 0.6667, 0.1199], ["C", 0.8333, 0.0, 0.1199], ["C", 0.6667, 0.1667, 0.1199], ["C", 0.8333, 0.5, 0.1199], ["C", 0.0, 0.8333, 0.1199], ["C", 0.0, 0.3333, 0.1199], ["Si", 0.1667, 0.6667, 0.1598], ["Si", 0.3333, 0.0, 0.1598], ["Si", 0.1667, 0.1667, 0.1598], ["Si", 0.3333, 0.5, 0.1598], ["Si", 0.5, 0.8333, 0.1598], ["Si", 0.5, 0.3333, 0.1598], ["Si", 0.6667, 0.6667, 0.1598], ["Si", 0.8333, 0.0, 0.1598], ["Si", 0.6667, 0.1667, 0.1598], ["Si", 0.8333, 0.5, 0.1598], ["Si", 0.0, 0.8333, 0.1598], ["Si", 0.0, 0.3333, 0.1598], ["C", 1.0, 0.5, 0.173], ["C", 0.1667, 0.8333, 0.173], ["C", 0.0, 0.0, 0.173], ["C", 0.1667, 0.3333, 0.173], ["C", 0.3333, 0.6667, 0.173], ["C", 0.3333, 0.1667, 0.173], ["C", 0.5, 0.5, 0.173], ["C", 0.6667, 0.8333, 0.173], ["C", 0.5, 1.0, 0.173], ["C", 0.6667, 0.3333, 0.173], ["C", 0.8333, 0.6667, 0.173], ["C", 0.8333, 0.1667, 0.173], ["Si", 1.0, 0.5, 0.2131], ["Si", 0.1667, 0.8333, 0.2131], ["Si", 0.0, 0.0, 0.2131], ["Si", 0.1667, 0.3333, 0.2131], ["Si", 0.3333, 0.6667, 0.2131], ["Si", 0.3333, 0.1667, 0.2131], ["Si", 0.5, 0.5, 0.2131], ["Si", 0.6667, 0.8333, 0.2131], ["Si", 0.5, 1.0, 0.2131], ["Si", 0.6667, 0.3333, 0.2131], ["Si", 0.8333, 0.6667, 0.2131], ["Si", 0.8333, 0.1667, 0.2131], ["C", 0.1667, 0.6667, 0.2264], ["C", 0.3333, 0.0, 0.2264], ["C", 0.1667, 0.1667, 0.2264], ["C", 0.3333, 0.5, 0.2264], ["C", 0.5, 0.8333, 0.2264], ["C", 0.5, 0.3333, 0.2264], ["C", 0.6667, 0.6667, 0.2264], ["C", 0.8333, 0.0, 0.2264], ["C", 0.6667, 0.1667, 0.2264], ["C", 0.8333, 0.5, 0.2264], ["C", 0.0, 0.8333, 0.2264], ["C", 0.0, 0.3333, 0.2264], ["H", 0.1667, 0.6667, 0.249], ["H", 0.3333, 0.0, 0.249], ["H", 0.1667, 0.1667, 0.249], ["H", 0.3333, 0.5, 0.249], ["H", 0.5, 0.8333, 0.249], ["H", 0.5, 0.3333, 0.249], ["H", 0.6667, 0.6667, 0.249], ["H", 0.8333, 0.0, 0.249], ["H", 0.6667, 0.1667, 0.249], ["H", 0.8333, 0.5, 0.249], ["H", 0.0, 0.8333, 0.249], ["H", 0.0, 0.3333, 0.249], ["Ba", 0.1252, 0.4556, 0.8659], ["Ba", 0.4998, 0.4626, 0.8516], ["O", 0.6676, 0.3711, 0.6172], ["O", 0.222, 0.9631, 0.664], ["Al", 0.4153, 0.0493, 0.8895], ["O", 0.4908, 0.4972, 0.6129], ["O", 0.768, 0.4657, 0.7788], ["O", 0.5176, 0.4678, 0.7964], ["Al", 0.0295, 0.6966, 0.9446], ["Al", 0.3362, 0.3136, 0.6338], ["Al", 0.6856, 0.0509, 0.9091], ["O", 0.182, 0.9508, 0.7576], ["Ba", 0.3343, 0.3482, 0.7061], ["Al", 0.2141, 0.6362, 0.7017], ["Al", 0.4612, 0.3404, 0.769], ["O", 0.0283, 0.6599, 0.86], ["O", 0.5718, 0.445, 0.739], ["O", 0.4895, 0.943, 0.909], ["Ba", 0.6032, 0.2183, 0.6729], ["O", 0.9528, 0.0236, 0.858], ["O", 0.6797, 0.9197, 0.7263], ["O", 0.6758, 0.8367, 0.9641], ["O", 0.9868, 0.7731, 0.9142], ["O", 0.0488, 0.018, 0.7995], ["Al", 0.13, 0.0834, 0.7654], ["O", 0.7312, 0.1053, 0.8718], ["O", 0.4164, 0.162, 0.9161], ["O", 0.3789, 0.5916, 0.916], ["Ba", 0.6956, 0.6913, 0.9243], ["O", 0.4974, 0.0285, 0.9656], ["Ba", 0.6311, 0.1272, 0.8115], ["O", 0.4399, 0.8698, 0.8208], ["Al", 0.3524, 0.7437, 0.9106], ["O", 0.0207, 0.5122, 0.6151], ["O", 0.1873, 0.3584, 0.9636], ["O", 0.8768, 0.1833, 0.7003], ["O", 0.8238, 0.1675, 0.616], ["O", 0.4657, 0.9421, 0.6883], ["O", 0.1661, 0.6907, 0.9193], ["Al", 0.9878, 0.1101, 0.8251], ["O", 0.7816, 0.3885, 0.7142], ["Ba", 0.1931, 0.8658, 0.8211], ["Al", 0.4996, 0.8732, 0.7203], ["Al", 0.7575, 0.485, 0.742], ["O", 0.1466, 0.6842, 0.7767], ["O", 0.8359, 0.1877, 0.9652], ["O", 0.3734, 0.1055, 0.7149], ["Ba", 0.4179, 0.6837, 0.7825], ["O", 0.7476, 0.2424, 0.9155], ["O", 0.4477, 0.929, 0.7507], ["Ba", 0.7992, 0.7702, 0.7077], ["Ba", 0.0081, 0.3022, 0.6523], ["O", 0.1567, 0.8383, 0.966], ["O", 0.2015, 0.6368, 0.6645], ["Al", 0.7119, 0.2765, 0.8757], ["O", 0.7658, 0.5993, 0.8308], ["O", 0.7884, 0.9636, 0.9082], ["O", 0.8391, 0.3695, 0.8458], ["Al", 0.8608, 0.9279, 0.7842], ["Ba", 0.9864, 0.4206, 0.7928], ["Al", 0.2987, 0.9455, 0.6938], ["Al", 0.1117, 0.0234, 0.6503], ["O", 0.2306, 0.9468, 0.8802], ["O", 0.9147, 0.6637, 0.7381], ["O", 0.335, 0.1715, 0.6141], ["O", 0.9681, 0.495, 0.9619], ["O", 0.6172, 0.7997, 0.8613], ["Ba", 0.1041, 0.0525, 0.9155], ["Al", 0.3402, 0.5214, 0.9504], ["O", 0.9487, 0.0203, 0.7501], ["O", 0.1627, 0.8145, 0.6141], ["O", 0.2706, 0.2589, 0.7589], ["O", 0.818, 0.6656, 0.6141], ["O", 0.5276, 0.1695, 0.8632], ["O", 0.8178, 0.0329, 0.8058], ["Al", 0.6367, 0.5114, 0.6348], ["O", 0.4897, 0.3809, 0.6583], ["O", 0.4881, 0.5074, 0.9646], ["O", 0.0051, 0.9801, 0.6153], ["O", 0.3147, 0.7401, 0.8741], ["Al", 0.8288, 0.8169, 0.635], ["O", 0.6546, 0.3197, 0.9646], ["Al", 0.1681, 0.669, 0.63], ["O", 0.9341, 0.9194, 0.6645], ["Al", 0.1151, 0.7645, 0.8899], ["O", 0.8688, 0.2388, 0.7526], ["O", 0.7496, 0.7461, 0.7805], ["O", 0.1918, 0.7824, 0.7146], ["Al", 0.7756, 0.9621, 0.8696], ["O", 0.3256, 0.6795, 0.6132], ["Al", 0.7119, 0.579, 0.7957], ["Al", 0.0986, 0.7555, 0.7483], ["O", 0.0934, 0.4676, 0.715], ["O", 0.3311, 0.1715, 0.9671], ["Al", 0.4732, 0.165, 0.9499], ["O", 0.6931, 0.6662, 0.6574], ["O", 0.0872, 0.2939, 0.8251], ["O", 0.3944, 0.6827, 0.7122], ["O", 0.7264, 0.4543, 0.8835], ["Al", 0.3799, 0.0475, 0.7498], ["Al", 0.9131, 0.3399, 0.7203], ["Al", 0.8372, 0.0848, 0.7326], ["O", 0.3599, 0.5841, 0.8343], ["Al", 0.8127, 0.3213, 0.9489], ["O", 0.6935, 0.8402, 0.6151], ["Al", 0.4446, 0.7606, 0.8484], ["Al", 0.844, 0.536, 0.8548], ["O", 0.4616, 0.1781, 0.776], ["Ba", 0.4953, 0.7491, 0.655], ["O", 0.2033, 0.3451, 0.6139], ["O", 0.3294, 0.665, 0.966], ["O", 0.8622, 0.672, 0.9646], ["O", 0.1944, 0.2106, 0.6594]]}, "structure_after_r2scan": {"lattice_angstrom": [[9.228, 5.328, 0.0], [-9.228, 5.328, 0.0], [0.0, 0.0, 47.27]], "sites_fractional": [["Si", 0.0024, 0.4976, 0.5805], ["Si", 0.1631, 0.8258, 0.5803], ["Si", 0.0045, 0.9981, 0.5806], ["Si", 0.1732, 0.3343, 0.5803], ["Si", 0.3323, 0.6667, 0.579], ["Si", 0.3346, 0.1667, 0.5798], ["Si", 0.4989, 0.5005, 0.5783], ["Si", 0.6779, 0.835, 0.5812], ["Si", 0.5021, 0.0008, 0.5732], ["Si", 0.667, 0.3402, 0.5825], ["Si", 0.8341, 0.6639, 0.5791], ["Si", 0.8334, 0.1644, 0.5824], ["C", 0.1667, 0.6647, 0.5655], ["C", 0.3321, 0.9968, 0.5672], ["C", 0.1683, 0.1653, 0.5665], ["C", 0.3346, 0.5024, 0.5658], ["C", 0.506, 0.834, 0.5677], ["C", 0.5007, 0.3332, 0.5664], ["C", 0.6678, 0.6662, 0.5661], ["C", 0.838, 0.0014, 0.5672], ["C", 0.6679, 0.1708, 0.5681], ["C", 0.8353, 0.4979, 0.5671], ["C", 0.001, 0.8314, 0.5664], ["C", 0.0018, 0.3307, 0.5679], ["Si", 0.1656, 0.6654, 0.5264], ["Si", 0.3323, 0.9993, 0.5261], ["Si", 0.1663, 0.1666, 0.5268], ["Si", 0.3327, 0.5, 0.5263], ["Si", 0.5015, 0.8329, 0.5262], ["Si", 0.5004, 0.3336, 0.5267], ["Si", 0.6672, 0.6669, 0.5265], ["Si", 0.835, 0.0004, 0.5272], ["Si", 0.6674, 0.1685, 0.5266], ["Si", 0.8335, 0.4994, 0.527], ["Si", 0.9999, 0.8325, 0.5267], ["Si", 0.0006, 0.3324, 0.5275], ["C", 0.1667, 0.5, 0.5133], ["C", 0.3333, 0.8333, 0.5133], ["C", 0.1667, 1.0, 0.5133], ["C", 0.3333, 0.3333, 0.5133], ["C", 0.5, 0.6667, 0.5133], ["C", 0.5, 0.1667, 0.5133], ["C", 0.6667, 0.5, 0.5133], ["C", 0.8333, 0.8333, 0.5133], ["C", 0.6667, 1.0, 0.5133], ["C", 0.8333, 0.3333, 0.5133], ["C", 0.0, 0.6667, 0.5133], ["C", 0.0, 0.1667, 0.5133], ["Si", 0.1667, 0.5, 0.4732], ["Si", 0.3333, 0.8333, 0.4732], ["Si", 0.1667, 1.0, 0.4732], ["Si", 0.3333, 0.3333, 0.4732], ["Si", 0.5, 0.6667, 0.4732], ["Si", 0.5, 0.1667, 0.4732], ["Si", 0.6667, 0.5, 0.4732], ["Si", 0.8333, 0.8333, 0.4732], ["Si", 0.6667, 1.0, 0.4732], ["Si", 0.8333, 0.3333, 0.4732], ["Si", 0.0, 0.6667, 0.4732], ["Si", 0.0, 0.1667, 0.4732], ["C", 0.1667, 0.6667, 0.4599], ["C", 0.3333, 0.0, 0.4599], ["C", 0.1667, 0.1667, 0.4599], ["C", 0.3333, 0.5, 0.4599], ["C", 0.5, 0.8333, 0.4599], ["C", 0.5, 0.3333, 0.4599], ["C", 0.6667, 0.6667, 0.4599], ["C", 0.8333, 0.0, 0.4599], ["C", 0.6667, 0.1667, 0.4599], ["C", 0.8333, 0.5, 0.4599], ["C", 0.0, 0.8333, 0.4599], ["C", 0.0, 0.3333, 0.4599], ["Si", 0.1667, 0.6667, 0.4199], ["Si", 0.3333, 0.0, 0.4199], ["Si", 0.1667, 0.1667, 0.4199], ["Si", 0.3333, 0.5, 0.4199], ["Si", 0.5, 0.8333, 0.4199], ["Si", 0.5, 0.3333, 0.4199], ["Si", 0.6667, 0.6667, 0.4199], ["Si", 0.8333, 0.0, 0.4199], ["Si", 0.6667, 0.1667, 0.4199], ["Si", 0.8333, 0.5, 0.4199], ["Si", 0.0, 0.8333, 0.4199], ["Si", 0.0, 0.3333, 0.4199], ["C", 1.0, 0.5, 0.4067], ["C", 0.1667, 0.8333, 0.4067], ["C", 0.0, 0.0, 0.4067], ["C", 0.1667, 0.3333, 0.4067], ["C", 0.3333, 0.6667, 0.4067], ["C", 0.3333, 0.1667, 0.4067], ["C", 0.5, 0.5, 0.4067], ["C", 0.6667, 0.8333, 0.4067], ["C", 0.5, 1.0, 0.4067], ["C", 0.6667, 0.3333, 0.4067], ["C", 0.8333, 0.6667, 0.4067], ["C", 0.8333, 0.1667, 0.4067], ["Si", 1.0, 0.5, 0.3667], ["Si", 0.1667, 0.8333, 0.3667], ["Si", 0.0, 0.0, 0.3667], ["Si", 0.1667, 0.3333, 0.3667], ["Si", 0.3333, 0.6667, 0.3667], ["Si", 0.3333, 0.1667, 0.3667], ["Si", 0.5, 0.5, 0.3667], ["Si", 0.6667, 0.8333, 0.3667], ["Si", 0.5, 1.0, 0.3667], ["Si", 0.6667, 0.3333, 0.3667], ["Si", 0.8333, 0.6667, 0.3667], ["Si", 0.8333, 0.1667, 0.3667], ["C", 0.1667, 0.6667, 0.3533], ["C", 0.3333, 0.0, 0.3533], ["C", 0.1667, 0.1667, 0.3533], ["C", 0.3333, 0.5, 0.3533], ["C", 0.5, 0.8333, 0.3533], ["C", 0.5, 0.3333, 0.3533], ["C", 0.6667, 0.6667, 0.3533], ["C", 0.8333, 0.0, 0.3533], ["C", 0.6667, 0.1667, 0.3533], ["C", 0.8333, 0.5, 0.3533], ["C", 0.0, 0.8333, 0.3533], ["C", 0.0, 0.3333, 0.3533], ["H", 0.1667, 0.6667, 0.3307], ["H", 0.3333, 0.0, 0.3307], ["H", 0.1667, 0.1667, 0.3307], ["H", 0.3333, 0.5, 0.3307], ["H", 0.5, 0.8333, 0.3307], ["H", 0.5, 0.3333, 0.3307], ["H", 0.6667, 0.6667, 0.3307], ["H", 0.8333, 0.0, 0.3307], ["H", 0.6667, 0.1667, 0.3307], ["H", 0.8333, 0.5, 0.3307], ["H", 0.0, 0.8333, 0.3307], ["H", 0.0, 0.3333, 0.3307], ["Si", 0.994, 0.4979, 0.9985], ["Si", 0.1667, 0.8358, 0.9994], ["Si", 0.9963, 0.9992, 0.0074], ["Si", 0.1669, 0.3381, 0.9986], ["Si", 0.332, 0.6689, 0.9998], ["Si", 0.3301, 0.1653, 0.0007], ["Si", 0.4981, 0.5011, 0.9994], ["Si", 0.6634, 0.8303, 0.9972], ["Si", 0.4983, 0.0017, 0.9994], ["Si", 0.6613, 0.3305, 0.0006], ["Si", 0.8328, 0.6653, 0.9986], ["Si", 0.8319, 0.1686, 0.0], ["C", 0.1617, 0.6655, 0.0122], ["C", 0.3308, 0.9995, 0.0137], ["C", 0.164, 0.1686, 0.0128], ["C", 0.3322, 0.501, 0.0137], ["C", 0.4994, 0.8352, 0.0124], ["C", 0.4973, 0.3336, 0.0132], ["C", 0.667, 0.666, 0.0123], ["C", 0.8297, 0.0001, 0.0127], ["C", 0.6655, 0.1668, 0.0138], ["C", 0.8297, 0.4978, 0.0128], ["C", 0.9981, 0.8329, 0.0135], ["C", 1.0, 0.3354, 0.0124], ["Si", 0.1657, 0.666, 0.0526], ["Si", 0.3332, 0.9993, 0.0532], ["Si", 0.1668, 0.1677, 0.0538], ["Si", 0.3332, 0.5005, 0.053], ["Si", 0.4999, 0.8334, 0.0524], ["Si", 0.5003, 0.3336, 0.0531], ["Si", 0.6663, 0.666, 0.0524], ["Si", 0.8317, 0.9997, 0.0536], ["Si", 0.6664, 0.1668, 0.0532], ["Si", 0.8322, 0.4991, 0.0529], ["Si", 0.9995, 0.8325, 0.0538], ["Si", 0.0005, 0.3349, 0.0527], ["C", 0.1667, 0.5, 0.0665], ["C", 0.3333, 0.8333, 0.0665], ["C", 0.1667, 1.0, 0.0665], ["C", 0.3333, 0.3333, 0.0665], ["C", 0.5, 0.6667, 0.0665], ["C", 0.5, 0.1667, 0.0665], ["C", 0.6667, 0.5, 0.0665], ["C", 0.8333, 0.8333, 0.0665], ["C", 0.6667, 1.0, 0.0665], ["C", 0.8333, 0.3333, 0.0665], ["C", 0.0, 0.6667, 0.0665], ["C", 0.0, 0.1667, 0.0665], ["Si", 0.1667, 0.5, 0.1065], ["Si", 0.3333, 0.8333, 0.1065], ["Si", 0.1667, 1.0, 0.1065], ["Si", 0.3333, 0.3333, 0.1065], ["Si", 0.5, 0.6667, 0.1065], ["Si", 0.5, 0.1667, 0.1065], ["Si", 0.6667, 0.5, 0.1065], ["Si", 0.8333, 0.8333, 0.1065], ["Si", 0.6667, 1.0, 0.1065], ["Si", 0.8333, 0.3333, 0.1065], ["Si", 0.0, 0.6667, 0.1065], ["Si", 0.0, 0.1667, 0.1065], ["C", 0.1667, 0.6667, 0.1199], ["C", 0.3333, 0.0, 0.1199], ["C", 0.1667, 0.1667, 0.1199], ["C", 0.3333, 0.5, 0.1199], ["C", 0.5, 0.8333, 0.1199], ["C", 0.5, 0.3333, 0.1199], ["C", 0.6667, 0.6667, 0.1199], ["C", 0.8333, 0.0, 0.1199], ["C", 0.6667, 0.1667, 0.1199], ["C", 0.8333, 0.5, 0.1199], ["C", 0.0, 0.8333, 0.1199], ["C", 0.0, 0.3333, 0.1199], ["Si", 0.1667, 0.6667, 0.1598], ["Si", 0.3333, 0.0, 0.1598], ["Si", 0.1667, 0.1667, 0.1598], ["Si", 0.3333, 0.5, 0.1598], ["Si", 0.5, 0.8333, 0.1598], ["Si", 0.5, 0.3333, 0.1598], ["Si", 0.6667, 0.6667, 0.1598], ["Si", 0.8333, 0.0, 0.1598], ["Si", 0.6667, 0.1667, 0.1598], ["Si", 0.8333, 0.5, 0.1598], ["Si", 0.0, 0.8333, 0.1598], ["Si", 0.0, 0.3333, 0.1598], ["C", 1.0, 0.5, 0.173], ["C", 0.1667, 0.8333, 0.173], ["C", 0.0, 0.0, 0.173], ["C", 0.1667, 0.3333, 0.173], ["C", 0.3333, 0.6667, 0.173], ["C", 0.3333, 0.1667, 0.173], ["C", 0.5, 0.5, 0.173], ["C", 0.6667, 0.8333, 0.173], ["C", 0.5, 1.0, 0.173], ["C", 0.6667, 0.3333, 0.173], ["C", 0.8333, 0.6667, 0.173], ["C", 0.8333, 0.1667, 0.173], ["Si", 1.0, 0.5, 0.2131], ["Si", 0.1667, 0.8333, 0.2131], ["Si", 0.0, 0.0, 0.2131], ["Si", 0.1667, 0.3333, 0.2131], ["Si", 0.3333, 0.6667, 0.2131], ["Si", 0.3333, 0.1667, 0.2131], ["Si", 0.5, 0.5, 0.2131], ["Si", 0.6667, 0.8333, 0.2131], ["Si", 0.5, 1.0, 0.2131], ["Si", 0.6667, 0.3333, 0.2131], ["Si", 0.8333, 0.6667, 0.2131], ["Si", 0.8333, 0.1667, 0.2131], ["C", 0.1667, 0.6667, 0.2264], ["C", 0.3333, 0.0, 0.2264], ["C", 0.1667, 0.1667, 0.2264], ["C", 0.3333, 0.5, 0.2264], ["C", 0.5, 0.8333, 0.2264], ["C", 0.5, 0.3333, 0.2264], ["C", 0.6667, 0.6667, 0.2264], ["C", 0.8333, 0.0, 0.2264], ["C", 0.6667, 0.1667, 0.2264], ["C", 0.8333, 0.5, 0.2264], ["C", 0.0, 0.8333, 0.2264], ["C", 0.0, 0.3333, 0.2264], ["H", 0.1667, 0.6667, 0.249], ["H", 0.3333, 0.0, 0.249], ["H", 0.1667, 0.1667, 0.249], ["H", 0.3333, 0.5, 0.249], ["H", 0.5, 0.8333, 0.249], ["H", 0.5, 0.3333, 0.249], ["H", 0.6667, 0.6667, 0.249], ["H", 0.8333, 0.0, 0.249], ["H", 0.6667, 0.1667, 0.249], ["H", 0.8333, 0.5, 0.249], ["H", 0.0, 0.8333, 0.249], ["H", 0.0, 0.3333, 0.249], ["Ba", 0.137, 0.4371, 0.8666], ["Ba", 0.4959, 0.4086, 0.8512], ["O", 0.6639, 0.3635, 0.6169], ["O", 0.251, 0.967, 0.664], ["Al", 0.4138, 0.0276, 0.89], ["O", 0.4911, 0.4934, 0.6132], ["O", 0.7637, 0.4283, 0.7785], ["O", 0.5158, 0.4336, 0.7955], ["Al", 0.0252, 0.6836, 0.9448], ["Al", 0.333, 0.3058, 0.634], ["Al", 0.6848, 0.0315, 0.9115], ["O", 0.1793, 0.9131, 0.7592], ["Ba", 0.3213, 0.3234, 0.7077], ["Al", 0.2107, 0.6089, 0.7012], ["Al", 0.4595, 0.3022, 0.7688], ["O", 0.029, 0.6356, 0.8603], ["O", 0.5678, 0.4032, 0.7383], ["O", 0.4876, 0.924, 0.91], ["Ba", 0.5821, 0.1977, 0.674], ["O", 0.9614, 0.0096, 0.8608], ["O", 0.6807, 0.8855, 0.7273], ["O", 0.6739, 0.8329, 0.964], ["O", 0.9778, 0.7514, 0.9139], ["O", 0.0522, 0.9863, 0.8016], ["Al", 0.1306, 0.0481, 0.7671], ["O", 0.7292, 0.0816, 0.8736], ["O", 0.4131, 0.145, 0.9157], ["O", 0.3706, 0.5716, 0.9161], ["Ba", 0.688, 0.6774, 0.9242], ["O", 0.4968, 0.0238, 0.9656], ["Ba", 0.6359, 0.0961, 0.812], ["O", 0.4547, 0.8364, 0.8211], ["Al", 0.3485, 0.7264, 0.9105], ["O", 0.0203, 0.5069, 0.615], ["O", 0.1824, 0.3502, 0.9641], ["O", 0.8885, 0.1467, 0.7013], ["O", 0.8164, 0.1605, 0.6158], ["O", 0.4681, 0.9155, 0.6894], ["O", 0.1637, 0.6766, 0.9192], ["Al", 0.9949, 0.0842, 0.8268], ["O", 0.7803, 0.3499, 0.7138], ["Ba", 0.2091, 0.8336, 0.8213], ["Al", 0.5008, 0.8412, 0.7209], ["Al", 0.7547, 0.4469, 0.7416], ["O", 0.1457, 0.647, 0.777], ["O", 0.835, 0.1829, 0.966], ["O", 0.3709, 0.0731, 0.717], ["Ba", 0.4293, 0.6471, 0.7843], ["O", 0.7437, 0.2234, 0.9164], ["O", 0.4461, 0.8924, 0.7514], ["Ba", 0.8162, 0.751, 0.7073], ["Ba", 0.0024, 0.2851, 0.6524], ["O", 0.1526, 0.831, 0.9654], ["O", 0.1976, 0.6203, 0.6642], ["Al", 0.7129, 0.2503, 0.8762], ["O", 0.7607, 0.5598, 0.8307], ["O", 0.7975, 0.9545, 0.9108], ["O", 0.8437, 0.3426, 0.847], ["Al", 0.8635, 0.8956, 0.7864], ["Ba", 0.9855, 0.3869, 0.7935], ["Al", 0.3014, 0.9193, 0.6945], ["Al", 0.1272, 0.0108, 0.649], ["O", 0.2291, 0.9245, 0.8807], ["O", 0.9129, 0.6255, 0.7382], ["O", 0.3313, 0.1638, 0.614], ["O", 0.9653, 0.4885, 0.962], ["O", 0.6298, 0.7811, 0.8652], ["Ba", 0.1031, 0.0316, 0.9166], ["Al", 0.3353, 0.5105, 0.951], ["O", 0.9494, 0.9863, 0.752], ["O", 0.1586, 0.8088, 0.6145], ["O", 0.2683, 0.2235, 0.7596], ["O", 0.8199, 0.6583, 0.6137], ["O", 0.5268, 0.1449, 0.8633], ["O", 0.824, 0.0045, 0.8078], ["Al", 0.6355, 0.502, 0.6349], ["O", 0.4856, 0.3749, 0.6585], ["O", 0.486, 0.5015, 0.9649], ["O", 0.0058, 0.9779, 0.6152], ["O", 0.323, 0.7209, 0.8736], ["Al", 0.8356, 0.8076, 0.635], ["O", 0.653, 0.3143, 0.9644], ["Al", 0.1677, 0.6622, 0.6301], ["O", 0.9546, 0.8922, 0.6638], ["Al", 0.1057, 0.7442, 0.8901], ["O", 0.8694, 0.2065, 0.7528], ["O", 0.7497, 0.7141, 0.7822], ["O", 0.1878, 0.7542, 0.7145], ["Al", 0.7843, 0.9475, 0.8723], ["O", 0.3266, 0.6786, 0.6132], ["Al", 0.7099, 0.5432, 0.7956], ["Al", 0.0961, 0.7198, 0.749], ["O", 0.0914, 0.4356, 0.7127], ["O", 0.3306, 0.1665, 0.9667], ["Al", 0.4722, 0.1581, 0.9496], ["O", 0.6982, 0.6568, 0.6575], ["O", 0.0953, 0.2686, 0.8259], ["O", 0.39, 0.6515, 0.7115], ["O", 0.7253, 0.4269, 0.8836], ["Al", 0.3772, 0.0097, 0.7512], ["Al", 0.9136, 0.3029, 0.72], ["Al", 0.8393, 0.0504, 0.7339], ["O", 0.377, 0.5553, 0.8372], ["Al", 0.8098, 0.3125, 0.9489], ["O", 0.6974, 0.8334, 0.6155], ["Al", 0.4598, 0.7338, 0.8503], ["Al", 0.8454, 0.5079, 0.8552], ["O", 0.4561, 0.1394, 0.7778], ["Ba", 0.4937, 0.7246, 0.6551], ["O", 0.2025, 0.3408, 0.6143], ["O", 0.3278, 0.6574, 0.9658], ["O", 0.8601, 0.6671, 0.9647], ["O", 0.1932, 0.1958, 0.6592]]}, "definitions": "The barrier for holes is the channel's valence edge less the insulator's, and that for electrons is the insulator's conduction edge less the channel's. By our own rule, the glass's valence edge passes over one filled level for every 20 anions, which in oxides usually puts it 0.2 to 0.7 eV under the highest, and with nitrogen can put it further. Its conduction edge passes over up to as many empty levels that are spread over fewer than ten atoms.", "run_times": ["r²SCAN and HSE06 on the channel's crystal (8 atoms): 8 s on 16 vCPUs (Intel Xeon).", "melt, quench and vibrations of the glass with PET-MAD, 6 runs (113 atoms): 2,068 to 2,404 s each on 4 vCPUs (AMD EPYC).", "r²SCAN relaxation of the glass in the DFT code, 6 runs (113 atoms): 82 to 566 s each on 16 vCPUs (AMD EPYC, Intel Xeon).", "levels of the glass in the DFT code, once with HSE06 and twice with dielectric-dependent PBE0, 6 runs (113 atoms): 191 to 812 s each on 16 vCPUs (AMD EPYC, Intel Xeon).", "melt and quench of the insulator on the channel with PET-MAD, 10 runs (281 atoms): 620 to 1,746 s each on 16 vCPUs (AMD EPYC, Intel Xeon).", "r²SCAN relaxation of the stack in the DFT code, 10 runs (377 atoms): 196 to 502 s each on 16 vCPUs (Intel Xeon)."]}